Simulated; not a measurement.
{"material": "amorphous SiO₂/largely crystalline HfO₂ with an oxide layer of 75% Ba and 25% Sr", "family": "dipole layers between amorphous silica and largely crystalline hafnia", "design": {"dopant": "Sr", "codopant": "Ba", "share": 75}, "added_cations_1e14_per_cm2": {"Ba": 5.44, "Sr": 1.81}, "method": "Learned potentials made this structure. NEP89 quenched the two films, and PET-MAD relaxed them, and then, with every mass set to 25 u, melted the middle of the stack at 5000 K, held it at 3200 K for 4.5 ps, cooled it to 1400 K in 9 ps and then to 100 K, and relaxed it. r²SCAN at 500 eV (PAW, Γ point, dipole correction) then relaxed it for up to 12 steps, towards 0.12 eV/Å. Atoms tagged 0 stayed where the potentials put them, and those tagged 2 moved as one body. The undoped stacks' and crystalline oxides' values were calculated beforehand in the DFT code, with the same PAW files. A threshold shift is the vacuum step of a blank, which is the same stack with a layer of HfO₂, less this stack's.", "check_against_measurements": "This method missed its check: for six elements, differences between mean shifts were 0.32 V off, where 0.25 was allowed and predicting no change gives 0.44. That supports a large change's direction, and not its size. The other quantities are unchecked. No measured shift was compared for Ba. Measured with Sr alone, in other stacks: the most negative of five caps of unknown dose (Kirsch et al., Applied Physics Letters, 2008), whose shifts were 0.25 to 0.6 V in size (Sivasubramani et al., VLSI Symposium 2007).", "limits": "There is no silicon channel, gate metal or fixed charge, and the layer was put at the interface by hand. The potentials have no explicit long-range electrostatics. PET-MAD's energies favour large dipoles more than r²SCAN's do, so it probably exaggerates differences between layers. The slab's free faces can set its gap. The melt's height is fixed by an assumed volume for each oxide, which the added thickness mostly repeats.", "note": "This is one small glass. Its step scatters from glass to glass by 0.6 to 1.2 V, depending on the layer, so only the mean of many is a prediction. A state's shares are as the DFT code divides it among the atoms, and another division would give other shares.", "zero_of_the_shifts": "The blank only adds HfO₂ to HfO₂, which should shift nothing, yet its vacuum step lies 0.26 ± 0.05 V from that of the stack with no layer, for an unknown cause. So the zero of these shifts is unsure by about that much, and those from the blank were mostly more negative than the measured ones.", "threshold_shift_of_all_cells_V": {"mean": -1.369, "standard_error": 0.078, "cells": 128, "mean_from_the_stack_with_no_layer": -1.104}, "r2SCAN": {"vacuum_step_hafnia_less_silica_eV": 0.293, "slab_gap_eV": 3.374, "highest_filled_state_shares": {"Si": 0.0, "O": 0.95, "Hf": 0.05, "Ba": 0.0, "Sr": 0.0}, "lowest_empty_state_shares": {"Si": 0.06, "O": 0.59, "Hf": 0.02, "Ba": 0.24, "Sr": 0.09}, "threshold_shift_V": -1.898, "largest_force_left_eV_per_angstrom": 0.265, "dopants": {"Ba": {"effective_coordination_number": 5.08, "oxygen_bond_angstrom": 2.663, "share_of_its_oxygens_on_Si": 0.53, "share_of_its_oxygens_on_Hf": 0.57}, "Sr": {"effective_coordination_number": 4.05, "oxygen_bond_angstrom": 2.478, "share_of_its_oxygens_on_Si": 1.0, "share_of_its_oxygens_on_Hf": 0.0}}, "Si_O_Si_bridges": 42, "oxygens_on_one_Si": 12, "O_O_bonds": 0}, "structure_from_the_learned_potentials": {"cell_angstrom": [10.5, 10.5, 30.0], "elements": "Si Si O O Si O O Si O Si Si Si O O O O Si Si O O O O Si O O O O O Si O Si O O O O O Si O Si O Si O O O O O O O O O Si O Si Si Si Si O Si O O O O O Si Si O O O O O O Si O Hf O Hf O O O O O O O O O Hf O Hf Hf O O O O O O Hf Hf O Hf Hf O O O O O O Hf Hf O Hf Hf Hf O O Hf O Hf O O Hf O Hf O O Hf Hf O Hf O O O O O O Hf O O O O Hf O Hf O O O Ba O Ba Ba Ba O O Sr O Sr O O Ba O Ba", "tags": "0110000100011010001011010101101001010110101110000001011100011110110101012221211111212112122112121111211222211121222122222222121122211122112211111111111111111111", "positions_angstrom": [[4.136, 7.156, 6.498], [5.755, 0.204, 13.065], [8.812, 3.495, 14.855], [8.192, 3.64, 8.816], [0.783, 10.255, 6.15], [3.46, 0.611, 9.182], [5.888, 6.121, 8.716], [1.43, 7.283, 14.913], [10.328, 5.417, 8.095], [1.398, 2.364, 6.643], [1.23, 7.497, 6.069], [6.006, 8.062, 11.678], [7.308, 7.387, 11.006], [1.045, 3.868, 6.219], [2.969, 2.672, 10.622], [9.166, 0.664, 9.015], [3.33, 0.616, 7.574], [4.938, 7.411, 9.113], [1.303, 6.343, 16.245], [4.761, 0.127, 7.035], [6.438, 3.656, 13.521], [10.275, 7.613, 14.709], [5.347, 4.935, 7.694], [2.939, 0.081, 11.759], [4.253, 4.158, 8.604], [4.62, 10.04, 13.915], [7.31, 9.97, 7.251], [5.779, 7.404, 13.141], [8.782, 6.783, 10.818], [4.71, 5.647, 6.379], [8.584, 3.636, 10.347], [0.608, 2.029, 8.024], [0.932, 1.259, 5.514], [1.049, 0.803, 10.28], [3.703, 7.352, 8.057], [3.216, 5.227, 10.899], [5.804, 9.42, 7.319], [5.412, 3.819, 10.946], [7.084, 7.244, 14.121], [8.168, 1.87, 6.869], [10.475, 1.577, 9.403], [9.794, 10.191, 6.746], [7.111, 0.629, 13.83], [5.369, 1.588, 12.223], [10.422, 9.585, 12.878], [0.265, 6.257, 5.626], [1.03, 7.616, 7.698], [5.348, 8.243, 6.251], [2.071, 10.156, 7.168], [5.714, 8.797, 8.823], [7.937, 3.423, 7.243], [9.994, 2.784, 10.419], [8.584, 0.428, 7.493], [2.693, 1.039, 10.537], [3.938, 4.007, 10.236], [9.704, 8.24, 13.331], [6.418, 3.913, 7.066], [10.377, 4.962, 6.532], [2.784, 7.264, 5.641], [4.714, 7.622, 10.735], [1.124, 6.662, 10.171], [8.813, 5.134, 10.883], [7.667, 2.75, 11.367], [0.256, 6.779, 8.863], [6.165, 2.979, 12.082], [1.872, 6.566, 13.545], [2.973, 2.084, 6.945], [9.292, 7.366, 9.398], [0.846, 8.879, 5.299], [8.11, 8.442, 13.638], [8.918, 4.305, 6.288], [7.546, 4.398, 14.538], [3.484, 0.329, 24.637], [10.104, 7.327, 23.174], [5.97, 2.078, 22.874], [5.792, 3.608, 19.368], [5.968, 5.577, 22.881], [2.194, 3.572, 16.39], [4.641, 4.477, 17.849], [10.108, 9.338, 18.918], [7.425, 3.693, 20.765], [9.676, 1.971, 18.973], [0.719, 9.075, 22.881], [1.778, 5.045, 18.796], [0.717, 5.578, 22.887], [5.961, 6.115, 17.217], [6.37, 7.952, 18.078], [2.191, 2.078, 24.266], [2.965, 2.056, 17.456], [8.733, 3.826, 24.642], [8.694, 2.083, 22.678], [4.135, 9.185, 18.959], [9.852, 0.404, 21.044], [3.446, 2.084, 22.682], [7.461, 10.301, 20.134], [10.104, 3.827, 23.171], [3.486, 1.75, 20.592], [1.956, 7.329, 20.393], [0.661, 0.638, 19.195], [8.269, 1.817, 20.352], [5.969, 9.076, 22.878], [9.646, 5.807, 18.988], [10.057, 4.235, 21.043], [3.445, 9.075, 22.685], [3.482, 3.827, 24.64], [8.691, 5.576, 22.685], [2.19, 5.576, 24.27], [3.121, 8.832, 20.633], [4.109, 1.293, 16.08], [5.964, 8.841, 19.835], [2.19, 9.076, 24.269], [9.039, 9.019, 20.599], [8.733, 0.33, 24.632], [8.731, 7.327, 24.644], [7.439, 9.076, 24.266], [6.781, 7.382, 15.67], [10.107, 0.328, 23.165], [6.292, 3.826, 24.692], [3.441, 5.576, 22.684], [7.441, 2.078, 24.262], [3.481, 7.326, 24.639], [4.857, 0.328, 23.167], [6.294, 0.329, 24.692], [1.041, 3.826, 24.698], [8.285, 5.569, 20.512], [7.439, 5.576, 24.269], [7.082, 2.217, 18.724], [0.785, 5.733, 20.335], [1.044, 0.328, 24.692], [1.041, 7.329, 24.701], [6.291, 7.328, 24.694], [2.07, 0.078, 20.556], [7.843, 5.839, 13.814], [4.836, 7.68, 21.026], [4.853, 3.827, 23.166], [8.693, 9.073, 22.684], [1.502, 0.698, 17.333], [9.939, 7.186, 21.108], [0.719, 2.079, 22.878], [4.854, 7.325, 23.168], [4.598, 3.508, 20.968], [2.806, 5.294, 17.189], [6.866, 5.355, 18.915], [4.153, 6.654, 16.608], [6.239, 9.666, 11.793], [2.256, 0.512, 14.246], [4.716, 0.193, 21.071], [1.114, 4.756, 12.004], [4.429, 9.131, 16.383], [9.23, 7.76, 17.211], [7.566, 7.588, 20.406], [1.958, 2.296, 19.355], [2.395, 8.067, 11.683], [4.48, 1.964, 18.833], [8.606, 0.395, 12.022], [6.764, 4.658, 15.952], [2.161, 8.683, 15.135], [10.088, 3.807, 17.251], [9.739, 7.17, 12.079], [6.543, 1.848, 16.16]]}, "structure_after_r2SCAN": {"cell_angstrom": [10.5, 10.5, 30.0], "elements": "Si Si O O Si O O Si O Si Si Si O O O O Si Si O O O O Si O O O O O Si O Si O O O O O Si O Si O Si O O O O O O O O O Si O Si Si Si Si O Si O O O O O Si Si O O O O O O Si O Hf O Hf O O O O O O O O O Hf O Hf Hf O O O O O O Hf Hf O Hf Hf O O O O O O Hf Hf O Hf Hf Hf O O Hf O Hf O O Hf O Hf O O Hf Hf O Hf O O O O O O Hf O O O O Hf O Hf O O O Ba O Ba Ba Ba O O Sr O Sr O O Ba O Ba", "tags": "0110000100011010001011010101101001010110101110000001011100011110110101012221211111212112122112121111211222211121222122222222121122211122112211111111111111111111", "positions_angstrom": [[4.136, 7.156, 6.498], [5.658, -0.068, 13.135], [8.875, 2.998, 14.357], [8.192, 3.64, 8.816], [0.783, 10.255, 6.15], [3.46, 0.611, 9.182], [5.888, 6.121, 8.716], [1.467, 7.081, 14.896], [10.328, 5.417, 8.095], [1.398, 2.364, 6.643], [1.23, 7.497, 6.069], [6.054, 7.885, 11.725], [7.311, 7.238, 10.968], [1.045, 3.868, 6.219], [2.875, 2.691, 10.559], [9.166, 0.664, 9.015], [3.33, 0.616, 7.574], [4.938, 7.411, 9.113], [1.335, 5.987, 16.108], [4.761, 0.127, 7.035], [6.374, 3.463, 13.531], [10.322, 7.395, 14.65], [5.347, 4.935, 7.694], [2.896, 0.146, 11.77], [4.253, 4.158, 8.604], [4.395, 9.702, 13.724], [7.31, 9.97, 7.251], [5.844, 7.062, 13.112], [8.831, 6.795, 10.794], [4.71, 5.647, 6.379], [8.62, 3.644, 10.343], [0.608, 2.029, 8.024], [0.932, 1.259, 5.514], [1.035, 0.757, 10.242], [3.703, 7.352, 8.057], [3.259, 5.243, 10.88], [5.804, 9.42, 7.319], [5.326, 3.642, 10.959], [7.135, 6.884, 14.106], [8.168, 1.87, 6.869], [10.458, 1.557, 9.404], [9.794, 10.191, 6.746], [6.773, 0.311, 14.242], [5.55, 1.354, 12.24], [10.248, 9.652, 13.186], [0.265, 6.257, 5.626], [1.03, 7.616, 7.698], [5.348, 8.243, 6.251], [2.071, 10.156, 7.168], [5.714, 8.797, 8.823], [7.937, 3.423, 7.243], [10.024, 2.794, 10.406], [8.584, 0.428, 7.493], [2.648, 1.048, 10.516], [3.903, 3.983, 10.219], [9.652, 8.191, 13.404], [6.418, 3.913, 7.066], [10.377, 4.962, 6.532], [2.784, 7.264, 5.641], [4.75, 7.577, 10.738], [1.124, 6.654, 10.17], [8.928, 5.14, 10.859], [7.676, 2.788, 11.365], [0.256, 6.779, 8.863], [6.146, 2.831, 12.05], [1.987, 6.539, 13.475], [2.973, 2.084, 6.945], [9.303, 7.38, 9.364], [0.846, 8.879, 5.299], [8.073, 8.182, 13.788], [8.918, 4.305, 6.288], [7.666, 4.041, 14.422], [3.261, -0.087, 24.632], [9.881, 6.911, 23.168], [5.747, 1.662, 22.868], [5.582, 3.229, 19.421], [5.744, 5.161, 22.875], [2.064, 3.204, 16.382], [4.672, 3.992, 17.636], [9.872, 8.936, 18.908], [7.222, 3.273, 20.788], [9.337, 1.586, 19.022], [0.496, 8.66, 22.876], [1.803, 4.759, 18.776], [0.493, 5.162, 22.881], [5.984, 5.663, 17.162], [6.312, 7.47, 18.043], [1.968, 1.662, 24.26], [2.63, 1.647, 17.49], [8.509, 3.41, 24.636], [8.47, 1.667, 22.672], [4.028, 8.746, 18.901], [9.613, -0.021, 21.038], [3.223, 1.668, 22.676], [7.228, 9.811, 20.172], [9.88, 3.411, 23.165], [3.216, 1.372, 20.601], [1.738, 7.026, 20.366], [0.343, 0.262, 19.219], [7.97, 1.351, 20.423], [5.746, 8.66, 22.873], [9.586, 5.395, 18.95], [9.898, 3.865, 21.016], [3.221, 8.659, 22.679], [3.259, 3.411, 24.634], [8.467, 5.16, 22.68], [1.967, 5.16, 24.265], [2.968, 8.484, 20.592], [3.778, 0.804, 16.156], [5.813, 8.324, 19.798], [1.966, 8.66, 24.263], [8.839, 8.561, 20.606], [8.509, -0.086, 24.626], [8.508, 6.911, 24.638], [7.216, 8.66, 24.261], [6.776, 6.904, 15.643], [9.884, -0.088, 23.159], [6.068, 3.41, 24.686], [3.218, 5.16, 22.678], [7.218, 1.662, 24.256], [3.258, 6.91, 24.633], [4.634, -0.088, 23.162], [6.07, -0.087, 24.686], [0.818, 3.41, 24.692], [8.172, 5.116, 20.51], [7.216, 5.16, 24.263], [6.726, 1.711, 18.847], [0.686, 5.362, 20.321], [0.821, -0.088, 24.686], [0.818, 6.913, 24.696], [6.068, 6.912, 24.688], [1.847, -0.32, 20.458], [7.971, 5.516, 13.761], [4.632, 7.265, 21.012], [4.63, 3.411, 23.161], [8.47, 8.657, 22.678], [1.019, 0.484, 17.292], [9.763, 6.749, 21.092], [0.496, 1.663, 22.873], [4.63, 6.909, 23.162], [4.36, 3.13, 20.983], [2.776, 4.925, 17.125], [6.77, 4.888, 18.897], [4.176, 6.233, 16.548], [6.311, 9.457, 11.948], [2.104, 0.25, 14.297], [4.433, -0.181, 21.061], [1.129, 4.745, 11.965], [4.521, 8.726, 16.282], [9.29, 7.311, 17.161], [7.398, 7.102, 20.419], [1.632, 1.936, 19.378], [2.493, 8.066, 11.674], [4.158, 1.665, 18.832], [8.663, 0.933, 12.982], [7.158, 4.239, 15.958], [2.135, 8.457, 15.323], [9.972, 3.352, 17.362], [9.76, 7.285, 12.034], [6.077, 1.721, 16.339]]}, "run_times": ["melt and quench of 2 cells with the learned potential PET-MAD, 64 runs (160 atoms): 3,698 to 8,943 s each on 4 vCPUs (AMD EPYC, Intel Xeon).", "r²SCAN relaxation, 128 runs (160 atoms): 133 to 767 s each on 16 vCPUs (AMD EPYC, Intel Xeon).", "HSE06 single point, 4 runs (160 atoms): 456 to 1,087 s each on 16 vCPUs (AMD EPYC, Intel Xeon)."]}